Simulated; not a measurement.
{"formula": "Au3ZnGa", "space_group": "P2_1/m", "property": "optical response and colour of a metal", "method": {"name": "r²SCAN", "program": "dft", "known_error": "In our tests on 21 metals, its reflectance near 633 nm missed the measured one by 4 percentage points in the median, but by 19 to 28 in copper, TiN and AuAl₂, and in an earlier test by 38 in VN."}, "notes": ["The spectrum is that of independent particles, without local fields or spin–orbit coupling. The free electrons' damping isn't calculated, but taken as 0.1 eV. The transitions between bands are smeared by 0.1 eV, and their lifetimes, which would smooth peaks and dips, are left out.", "A reflectance is a flat surface's at normal incidence, and the colour is that of its mirror reflection in daylight. They and ε are means over polarisations. The film is free-standing and has that mean ε, and the sunlight is AM1.5G. The sphere is far smaller than the wavelength, and a value for a range is a mean over photon energy.", "r²SCAN puts the filled d bands of Au too high, so any transitions from them begin too low, in a true metal by some tenths of an eV.", "The lowest plasmon is taken as the first energy at which ε₁ rises through zero with an ε₂ under 2, or under 5 if that zero is sharp. The strongest peak of energy loss can lie far higher. Over 8 eV ε₁ often grazes zero, so the plasmon can be many eV wide, and another zero could have counted. Its energy hasn't been tested against measurement."], "structure": {"cell": {"a": 5.637, "b": 4.275, "c": 7.338, "beta": 101.28}, "sites": [["Au", "2e", 0.093, 0.25, 0.4019], ["Au", "2e", 0.5698, 0.25, 0.6344], ["Au", "2e", 0.8187, 0.25, 0.0217], ["Zn", "2e", 0.1397, 0.25, 0.7628], ["Ga", "2e", 0.4231, 0.25, 0.1599]], "relaxed_in": "r²SCAN", "starting_structure": "a calculated one from the Alexandria database"}, "values": {"unscreened_plasma_energy_of_free_electrons_eV": 6.69, "least_unscreened_plasma_energy_over_polarisations_eV": 5.68, "polarisation_of_plasmon_and_onset": "in the direction in which the crystal conducts best", "lowest_plasmon_eV": 11.78, "interband_onset_eV": null, "reflectance_percent": {"450 nm": 74, "550 nm": 77, "633 nm": 78, "650 nm": 78}, "permittivity_at_633_nm": {"ε1": -23, "ε2": 21}, "interband_ε2": {"0.5 eV": 95, "0.75 eV": 70, "1 eV": 54, "1.25 eV": 42, "1.5 eV": 34, "2 eV": 20, "3 eV": 7.1, "5 eV": 4.5}, "plasmonic_quality_−ε1/ε2_at_633_nm": 1.1, "colour_CIELAB": {"L*": 90, "a*": 0, "b*": 3, "C*": 3}, "sunlight_absorbed_by_an_opaque_piece_percent": 22, "daylight_through_a_10_nm_film_percent": 20, "width_of_hyperbolic_range_eV": 0.0, "absorption_of_a_small_sphere_in_water_um2_per_um3": {"400 to 700 nm": 13, "700 to 1350 nm": 2.4}, "mean_interband_ε2_from_800_to_2500_nm": 56}, "ground_state": {"method": "r²SCAN", "program": "dft", "energy_above_hull_meV_per_atom": 44, "magnetic_order": "none"}, "notes_on_the_results": {"notes": ["The free electrons' plasma energy is 6.69 eV (8.1 along b, 6.1 at 4° from a and 5.7 nearly perpendicular to the ab plane). The plasmon is given for light polarised in the direction in which the crystal conducts best. With the transitions between bands, the lowest plasmon lies at 11.78 eV, where that polarisation's ε₁ rises through zero and ε₂, with the free electrons' part, is 1.7.", "For light polarised in the direction in which the crystal conducts best, the ε₂ of the transitions between bands is already over 1 at 0.3 eV, the lowest energy that is looked at, so no onset is given. A clear window, in which it stays under 1 just above the plasmon, is looked for only where the plasmon lies under 5 eV.", "At 633 nm, depending on the polarisation, the reflectance runs from 76 to 80%, a contrast of 4 points.", "The absorption of a small sphere of it in water has no strong, clear peak between 0.5 and 5 eV, but rises to 102 μm² per μm³ by 5 eV. The sphere's plasmon needs ε₁ near −3.5 and a small ε₂."]}, "run_times": {"this_property": ["r²SCAN single point with independent-particle optics (10 atoms, 336 k-points, 168-point k-mesh for the optics, 136 bands, k·p interpolation between the k-points): 2.4 min on 4 vCPUs (AMD EPYC)."]}}